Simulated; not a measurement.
{"formula": "C14H12CoN2O10", "space_group": "P-1", "property": "Bader charges", "method": {"name": "r²SCAN+rVV10, with Bader's analysis of the density", "program": "our DFT code", "known_error": "In our tests on over 100 crystals, our DFT code's and VASP's mean charges of an element differed by 0.01 e in the median, and by about 0.3 e at most, in perchlorates, where our DFT code's match a calculation with all the electrons."}, "notes": ["Sites are numbered by element in the order of the structure's list, and are given only where an element's atoms differ by 0.05 e or more.", "A Bader charge is not an oxidation state: in a salt it's usually smaller, and in an alloy it also counts how the atoms share the space.", "Our own script averages the atoms' charges, and gives any maximum of the density on a bond between two like atoms of a non-metal or metalloid to those atoms.", "The remaining notes are on the crystal's structure and ground state.", "Without a U, the gap in r²SCAN+rVV10 of a compound with moments on an open d shell can be several times too narrow.", "r²SCAN+rVV10 can choose the wrong magnetic order, or give one to a crystal that really has none."], "caution": "The crystal's structure or ground state is in some doubt; see the notes after the results.", "values": {"mean_charges_e": {"N": -1.31, "H": 0.39, "Co": 1.43, "C": 0.65, "O": -1.25}, "charges_of_unlike_sites_e": {"H1": 0.66, "H2": 0.65, "H3": 0.12, "H4": 0.1, "H5": 0.16, "H6": 0.64, "C1": 1.76, "C2": 0.52, "C3": 1.67, "C4": 0.01, "C5": 0.58, "C6": -0.01, "C7": -0.01, "O1": -1.25, "O2": -1.25, "O3": -1.25, "O4": -1.22, "O5": -1.27}, "mean_basin_volumes_Å3": {"N": 12.5, "H": 3.5, "Co": 9.3, "C": 8.3, "O": 16.2}}, "structure": {"cell": {"a": 4.929, "b": 6.549, "c": 12.089, "alpha": 93.9, "beta": 96.83, "gamma": 112.8}, "sites": [["N", "2i", 0.2278, 0.1294, 0.1641], ["H", "2i", 0.0672, 0.1138, 0.5859], ["H", "2i", 0.2868, 0.3441, 0.8984], ["H", "2i", 0.28, 0.5733, 0.3358], ["H", "2i", 0.3602, 0.5484, 0.5456], ["H", "2i", 0.4342, 0.9129, 0.1937], ["H", "2i", 0.5408, 0.2781, 0.9691], ["Co", "1a", 0, 0, 0], ["C", "2i", 0.0354, 0.6306, 0.8686], ["C", "2i", 0.1835, 0.3082, 0.2048], ["C", "2i", 0.2546, 0.9076, 0.5931], ["C", "2i", 0.3233, 0.4293, 0.309], ["C", "2i", 0.4039, 0.0582, 0.2285], ["C", "2i", 0.4504, 0.8308, 0.6651], ["C", "2i", 0.4859, 0.6395, 0.6258], ["O", "2i", 0.0993, 0.477, 0.831], ["O", "2i", 0.1476, 0.8178, 0.4956], ["O", "2i", 0.1436, 0.7488, 0.9641], ["O", "2i", 0.2062, 0.0733, 0.6402], ["O", "2i", 0.34, 0.223, 0.9252]], "relaxed_in": "r²SCAN+rVV10", "starting_structure": "a measured one from the Crystallography Open Database"}, "ground_state": {"method": "r²SCAN+rVV10", "program": "our DFT code", "energy_above_hull_meV_per_atom": 160, "magnetic_order": "ferromagnetic", "kind_of_order_is_decided_in_this_method": false}, "notes_on_the_results": {"notes": ["The remaining notes are on the crystal's structure and ground state.", "Its volume ends 7% smaller than in the measured structure from which it began. The calculation leaves out thermal and zero-point expansion.", "The magnetic order is undecided, since the lowest states are too close to rank with confidence."]}, "run_times": {"this_property": ["Our DFT code, r²SCAN+rVV10 single point with Bader charges (39 atoms, 144 k-points, spin-polarised): 14 min on 16 vCPUs (Intel Xeon)."]}}